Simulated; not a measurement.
{"formula": "Ni2Si", "space_group": "P6_3/mmc", "property": "surface energy and work function", "of": {"face": "(1 0 -1 0)", "termination": "half a plane of Ni, with NiSi at 1.12 Å beneath it as cut"}, "method": {"name": "r²SCAN on a slab", "program": "dft", "known_error": "In our r²SCAN tests, work functions were 0.2 eV too low on average and up to 0.7 (37 faces of 16 crystals), and five elements' mean surface energies within 21% of measurement; compounds' are untested."}, "notes": ["The slab has no spin, so any moment that Ni would take up at the face is left out.", "The surface stress is rough: in our test on one face of a metal, it went from 0.8 to 1.9 N/m with the mesh and the thickness.", "The cut leaves half of one plane on each side, and a face that ends in a whole plane can have very different values.", "The cut breaks 42.0 Ni–Si (2.23 to 2.55 Å) and 31.5 Ni–Ni (2.55 Å) bonds per nm², for the two new faces together.", "The slab is bare and stoichiometric. A learned potential (PET-OMat) chose its cut and starting positions, from which r²SCAN relaxed it, with its middle held. A reconstruction may have been missed, and no other thickness was tried.", "The remaining notes are on the crystal's structure and ground state.", "A real form can lie above another if it is made at high pressure or temperature. DFT can also misrank two forms, as r²SCAN puts rutile above anatase, and hcp Co above bcc."], "caution": "Some of these results are doubtful; see the notes after them.", "structure": {"cell": {"a": 3.87, "c": 4.926}, "sites": [["Ni", "2a", 0, 0, 0], ["Ni", "2c", "1/3", "2/3", 0.25], ["Si", "2d", "1/3", "2/3", 0.75]], "relaxed_in": "r²SCAN", "starting_structure": "a calculated one from the Materials Project", "slab": {"atoms": 60, "thickness_A": 16.8, "surface_cell": {"a": 4.93, "b": 7.74, "gamma": 90.0}}}, "values": {"surface_energy_J_per_m2": 2.16, "work_function_eV": 4.96, "tensile_surface_stress_averaged_over_directions_N_per_m": 3.3, "outer_atoms_move_out_from_slab_middle_A": {"Ni": -0.28}}, "measured": ["Measured on Ni2Si (Pnma): work function 4.9 eV.", "Measured on Ni2Si (Pnma): work function 4.94 eV."], "ground_state": {"method": "r²SCAN", "program": "dft", "energy_above_hull_meV_per_atom": 50, "magnetic_order": "none"}, "notes_on_the_results": {"notes": ["Relaxed in a learned potential, the crystal itself gains a little by distorting, which may have lowered this surface energy by up to 0.12 J/m².", "Another cut of this face gives 2.23 J/m².", "The remaining notes are on the crystal's structure and ground state.", "The crystal lies 50 meV per atom above another structure of this formula, a measured one (COD 2310985) in space group Pnma."]}, "run_times": {"this_property": ["The learned potential PET-OMat, screening and relaxations of candidate slabs, 3 runs (at most 112 atoms): from 48 s (1 face) to 5.4 min (13 faces) on 16 vCPUs (AMD EPYC), summing to 7.2 min.", "r²SCAN relaxation in a fixed cell, 5 runs (cell with vacuum): from 47 s (18 atoms, 100 k-points, 5 steps) to 5.5 min (60 atoms, 40 k-points, 4 steps) on 16 vCPUs (AMD EPYC), summing to 16 min.", "r²SCAN single point, 6 runs: from 24 s (12 atoms, 1,764 k-points) to 2.6 min (60 atoms, 77 k-points, cell with vacuum) on 16 vCPUs (AMD EPYC), summing to 6.5 min.", "r²SCAN single point, 4 runs: from 17 s (6 atoms, 14×14×14 k-mesh) to 73 s (6 atoms, 3,366 k-points) on 4 vCPUs (AMD EPYC), summing to 3.5 min.", "Together these used 8.1 vCPU-hours.", "These runs were for 5 cuts of its faces together."]}}